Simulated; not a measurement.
{"formula": "FeAl", "space_group": "Pm-3m", "property": "relaxed structure and ground state", "method": {"name": "PBE+D3", "program": "dft", "in_general": "The crystal is relaxed with density functional theory in a plane-wave PAW code, using PBE+D3, with spin. That is PBE, a GGA functional, with the D3(BJ) correction for dispersion forces. DFT starts from a learned potential's guess (PET-MAD or PET-OMat) where that lies near the starting structure, and from the starting structure too where the guess goes far. A few collinear magnetic orders are tried wherever a moment survives, and the relaxation keeps the starting symmetry unless such an order lowers it. All this is at 0 K, for perfectly ordered crystals, without zero-point energy, spin–orbit coupling or a Hubbard U."}, "values": {"volume_Å3_per_atom": 11.5, "density_g_per_cm3": 5.98, "formation_energy_eV_per_atom": -0.373, "band_gap_eV": 0.0, "magnetic_order": "ferromagnetic", "net_spin_moment_μB_per_formula_unit": 0.68, "largest_atomic_spin_moment_μB": 0.7}, "structure": {"cell": {"a": 2.844}, "sites": [["Fe", "1a", 0, 0, 0], ["Al", "1b", 0.5, 0.5, 0.5]], "relaxed_in": "PBE+D3", "starting_structure": "a measured one from the Crystallography Open Database", "before_relaxation": {"space_group": "Pm-3m", "cell": {"a": 2.91}, "sites": [["Fe", "1a", 0, 0, 0], ["Al", "1b", 0.5, 0.5, 0.5]]}}, "measured": ["Measured at an unlisted temperature: a = 2.910 Å (Makhlouf et al., Journal of Magnetism and Magnetic Materials 135, 257, 1994; COD 1541193). The relaxed volume is 6.7% smaller."], "notes_on_the_results": {"notes": ["Relaxed FeAl: space group Pm-3m, 2 atoms in the primitive cell, 11.50 Å³ per atom, 5.98 g/cm³", "Neighbours: Fe has 8 Al at 2.46 Å and 6 Fe at 2.84 Å. Al has 8 Fe at 2.46 Å and 6 Al at 2.84 Å.", "Formation energy: −0.373 eV per atom, from ferromagnetic bcc Fe (space group Im-3m) and fcc Al (space group Fm-3m).", "Magnetism: ferromagnetic, with a net moment of 0.68 μB per formula unit (μ₀M = 0.343 T). The moments within atomic spheres, whose radii are about 0.4 of each atom's shortest bond and so grow with it, are Fe 0.70 μB.", "This is the lowest state found from 11 collinear starts. On the structure relaxed from parallel spins, rougher runs with fewer k-points give the states these energies in meV per Fe, by the share of Fe–Fe pairs that are opposed: parallel, 0; 1/6 at 2.84 Å, +7.0; 1/3 at 2.84 Å, +18.7; half at 2.84 Å, +24. With each relaxed and with the full k-points, the best other state of short period (2/3 at 2.84 Å) lies 11.4 meV per Fe higher. An order that turns over less often, as with two layers up and two down, or unevenly, as with one spin in four, lies closer to parallel spins, at +6.5 meV per Fe with the full k-points, but isn't counted as the best other state. The list leaves out further states, from +29 up.", "Band gap (PBE+D3): none, so it is a metal. The density of states at the Fermi level, averaged over about 0.1 eV, is 1.03 per eV per atom. Its spin polarisation is 75%, in favour of the minority spin."]}, "run_times": {"this_calculation": ["PBE+D3 single point, 15 runs: from 1 s (2 atoms, 2,916 k-points, light settings) to 12 s (8 atoms, 864 k-points, spin-polarised, light settings) on 4 vCPUs (AMD EPYC), summing to 67 s.", "PBE+D3 single point (8 atoms, 3,456 k-points, spin-polarised): 10 s on 16 vCPUs (AMD EPYC).", "PBE+D3 relaxation, 8 runs (spin-polarised): from 13 s (4 atoms, 784 k-points, 4 steps) to 32 s (8 atoms, 392 k-points, 5 steps) on 4 vCPUs (AMD EPYC), summing to 2.6 min.", "PBE+D3 relaxation, 3 runs (4 atoms, spin-polarised, 4 steps): from 7 s to 27 s (both of those: 4,352 k-points) on 16 vCPUs, summing to 52 s.", "PBE+D3 single point with band energies (2 atoms, 24×24×24 k-mesh, bands at 288 k-points, spin-polarised): 6 s on 4 vCPUs (AMD EPYC).", "s-dftd3, D3 dispersion energies at several volumes (2 atoms): 2 s on 4 vCPUs (AMD EPYC).", "Together these used 32 vCPU-minutes."]}}